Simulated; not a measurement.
{"formula": "FeNi3Ga2", "space_group": "P-3m1", "property": "altermagnetism and spin splitting", "method": {"name": "r²SCAN", "program": "dft", "known_error": "Its classing of a given order agreed with a second analysis for all 137 antiferromagnets in our tests, so it is as sure as the calculated order and structure."}, "notes": ["The remaining notes are on the crystal's structure and ground state.", "r²SCAN puts the magnetic metals Cr, Fe and Co too low in energy beside many of their compounds, so one that has been made can seem unstable, most of all where that element is among its competing phases.", "r²SCAN can give a metal moments that are too large, or that the real one lacks, and can choose the wrong order."], "structure": {"cell": {"a": 4.036, "c": 4.986}, "sites": [["Fe", "1a", 0, 0, 0], ["Ni", "1b", 0, 0, 0.5], ["Ni", "2d", "1/3", "2/3", 0.1707], ["Ga", "2d", "1/3", "2/3", 0.6784]], "relaxed_in": "r²SCAN", "starting_structure": "a calculated one from the Alexandria database"}, "values": {"is_altermagnet": false, "largest_spin_moment_within_a_sphere_μB": 3.07}, "ground_state": {"method": "r²SCAN", "program": "dft", "energy_above_hull_meV_per_atom": 25, "magnetic_order": "antiferromagnetic"}, "notes_on_the_results": {"notes": ["In the calculated order, spins are parallel out to 4.04 Å, and opposed in all of the Fe–Fe pairs at 4.99 Å and in all at 6.41 Å. The real crystal's pattern can be another.", "It isn't an altermagnet, since a translation takes one spin's atoms to the other's, which makes the two spins' bands the same at every k-point. None of the orders that were searched is one."]}}